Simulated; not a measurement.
{"formula": "Y4ScMg", "space_group": "P4/mmm", "property": "magnetic moments under pressure", "method": {"name": "r²SCAN, from cells of slightly less and more volume with the shape and atoms relaxed, at 0 K", "program": "dft", "known_error": "In our tests of r²SCAN on three strongly magnetic metals, the net moment's fall with pressure was within 12% of the measured one in two of them, but three times too small in YFe₂, and in 29 crystals whose d ln m/d ln V was 1 or more, another meta-GGA found no magnetic order in half, and typically differed by a factor of two in the rest."}, "notes": ["The remaining notes are on the crystal's structure and ground state.", "r²SCAN can give a metal moments that are too large, or that the real one lacks, and can choose the wrong order."], "values": {"log_moment_slope_with_log_volume": 0.36, "hydrostatic_bulk_modulus_GPa": 42.0}, "structure": {"cell": {"a": 3.668, "c": 13.536}, "sites": [["Y", "2g", 0, 0, 0.3453], ["Y", "2h", 0.5, 0.5, 0.1666], ["Sc", "1a", 0, 0, 0], ["Mg", "1d", 0.5, 0.5, 0.5]], "relaxed_in": "r²SCAN", "starting_structure": "a calculated one from the Alexandria database"}, "ground_state": {"method": "r²SCAN", "program": "dft", "energy_above_hull_meV_per_atom": 45, "magnetic_order": "ferrimagnetic"}, "notes_on_the_results": {"notes": ["With 2% less and more volume (steps of 0.02 in ln V), and the shape and atoms relaxed, in the same magnetic order, the pressure changes by +0.87 and −0.82 GPa, which is a bulk modulus of 42.0 GPa. Each 1% of volume changes a by 0.34% and c by 0.33%.", "The integral of the spin density's size, which is 0.62 μB per atom, changes by −0.81% when squeezed and by +0.65% when stretched, so d ln m/d ln V is 0.36. The net moment changes by −0.019 and +0.023 μB per formula unit."]}, "run_times": {"this_property": ["r²SCAN relaxation in a fixed cell, 7 runs (6 atoms, 484 k-points, spin-polarised): from 13 s (3 steps) to 25 s (2 steps) on 16 vCPUs (AMD EPYC), summing to 2.0 min."]}}